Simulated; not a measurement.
{"subject": "A step of wet etching: the Si–O bond of Si(CH₃)(OH)₂–OSiH₃, attacked in water by H₂O₂, keeping its O–O bond, with 3 further water molecules", "context": "The cluster is a free molecule that stands for one site of a low-k organosilicate, with no lattice to hold it. The etchant is met in peroxide baths. Clusters and etchants are crossed systematically, so this needn't be a workable etch, and one step's rate isn't a film's etch rate.", "cluster_smiles": "C[Si:1](O)(O)[O:2][SiH3]", "etchant_smiles": "[OH:3]O", "numbered_atoms": "1 is the centre, 2 leaves it, and 3 or an atom like it attacks. Protons on N, O, S and halogens are free to move, so the names are of the starting forms.", "total_charge": 0, "method": {"search": "A learned potential (OrbMol-v2), with a correction for the solvent that we fitted to DFT, searched at random for the complexes, intermediates and saddles, with protons passing directly or by way of the other molecules. It kept only paths on which the named etchant breaks the named bond, though a water may bind the centre too, and which leave the cluster's other bonds whole. So an attack by another of the molecules, on another bond or on a capping group may be faster. Most of that search ran on a quicker network that we taught to copy the potential, which then refined the lowest. All structures are closed shells, so no path by way of radicals, or of the solid's own electrons and holes, was searched.", "structures_and_vibrations": "B3LYP-D4 in PySCF, in a C-PCM continuum of water with SMD's radii (but at least 2 Å for metals), then converged the lowest candidates, followed each saddle downhill to both its ends by relaxations in short steps, and gave the vibrations, by differences of its forces. Its basis is def2-SVP on H to F, and def2-TZVP on heavier atoms without the main groups' f functions, with diffuse functions on N, chalcogens and halogens. Every structure, vibration and energy here is from DFT or beyond. ", "energies": "Final energies are single points by PySCF, in the def2-TZVPD basis with density fitting, in SMD's continuum of water at 25 °C, with SMD18's radii for Br and I and at least 2 Å for each metal. Elements past Kr have def2's scalar-relativistic core potentials, and there is no other relativity, no spin–orbit coupling and no counterpoise correction. The second continuum is C-PCM, with 1.2 times the van der Waals radii (1.32 Å for H, and at least 2.4 Å for metals) and no surface tensions. The values in a vacuum are on the same structures. There most ions with two or more negative charges don't bind their last electrons, which only the basis holds in. CCSD(T) is a composite estimate of its basis limit in a vacuum, with ωB97M-V's solvation energy added: Hartree–Fock in quadruple zeta, MP2's correlation extrapolated from triple and quadruple zeta (both by PySCF), and Psi4's DLPNO-CCSD(T) less its local MP2 in triple zeta, with its normal cut-offs, but for a tight one on pairs and looser ones on triples. The bases are jun-cc-pV(n+d)Z for H, B to F and Al to Cl, cc-pwCVnZ for the d block, and aug-cc-pwCVnZ less its highest diffuse shell for the heavier p block, with core potentials from Cu on. The d block's outer cores and the heavier p block's d shells are correlated, and other cores are frozen. On 14 small reactions of ours, the local approximation was 0.014 eV (0.6% of their mean size) from canonical CCSD(T) on average, and at most 0.04 eV (3%), and bound every complex a little too weakly.", "charges_and_bond_orders": "Charges, Wiberg's bond orders (both in intrinsic atomic orbitals) and frontier levels are ωB97M-V's in SMD. Atoms are numbered by their lines in that point's own structure, and angles are in degrees.", "free_energies": "A free energy adds to each method's energy the zero-point and thermal terms of a rigid rotor and harmonic oscillator, with Grimme's free-rotor entropy for soft modes, at 1 mol/L. Each state is the lowest arrangement that was found for it, with no symmetry number or entropy of conformers, so values are for one bond. Changes of conformer and of hydrogen bonds, the moves of protons away from an intermediate's centre or within the reactants' and products' complexes, and a metal's uptake of water are all taken to be fast.", "barriers_and_rates": "The barrier is the largest rise in free energy along the path, from the separate reactants, their complex, or any intermediate that is reached before that rise's top. B3LYP-D4, with estimated thermal terms, judges which minima off the path are so reached. But where such a minimum seemed deep enough to raise the barrier, and its way in lay within about 30 kJ/mol of that top, ωB97M-V at 25 °C settles it for all methods. Every method's barrier is along the path that is lowest by ωB97M-V, which needn't be its own lowest. Rates are Eyring's, with no tunnelling or recrossing. The continuum is that of pure water at 25 °C at every temperature, which is a rough stand-in for a hot or concentrated bath, and its own entropy is counted in the energy. Bringing molecules together costs a gas's entropy here, so a barrier from the separate reactants probably grows too fast with temperature, by roughly 15 kJ/mol in 100 K, and these rates give no reliable activation energy."}, "known_errors": "These calculations missed their check against measurements, in every method. On 31 measured rates of molecules in water, ωB97M-V's barriers are 13 kJ/mol (17%) off on average, which is over a hundredfold in rate. It orders 49 of 53 clearly different pairs of molecules' rates rightly, but its differences are about as far off as the measured ones are large. Against 19 etch rates of Si, Ge and their compounds, each taken as one site's barrier, it's 27 kJ/mol (30%) off, and orders only 16 of 21 clear pairs rightly, so it doesn't predict selectivities. Its 22 activation energies are 30 kJ/mol (51%) too low on average. No molecule tested an oxidation, fluoride's attack on Si, or any bond of Si or Ge but Si–O, and nothing tested HfO₂, ZrO₂, a low-k film or any III–V compound but AlN. For Si–O bonds, ωB97M-V's barriers are 13 kJ/mol (19%) too high on average for four methylsiloxanes with H₃O⁺ and OH⁻, but 30 (30%) too low against six etch rates of silica. In our own tests, three new searches in place of the one, with an earlier and less thorough way of following them up, moved 102 barriers by 4 kJ/mol (6%) on average, 13 of them by over 10, and by at most 26. Converging and vibrating the structures again in a triple-zeta basis on every atom moved 21 smaller cases' barriers by 1.2 kJ/mol (1.4%) on average, and by at most 4. The forces leave out the grid's response. Adding it, on a finer grid, moved 34 structures' free energies by 0.3 kJ/mol on average (0.4% of a typical barrier), and by at most 3.", "separate_reactants": {"about": "The zero of every level is the cluster alone at 1 mol/L, and the etchant together with its waters at 1 mol/L, each in the continuum.", "cluster": {"centre": "Si2", "centre's_charge": 1.86, "centre's_neighbours": [{"atoms": "Si2–O5", "group": "O(Si), which leaves", "length_ang": 1.635, "bond_order": 0.72, "charge": -1.02, "hydrogen_bonds_accepted": 0}, {"atoms": "Si2–C1", "group": "CH₃", "length_ang": 1.839, "bond_order": 0.8, "charge": -0.94, "angle_from_the_leaving_atom": 112}, {"atoms": "Si2–O3", "group": "OH", "length_ang": 1.648, "bond_order": 0.75, "charge": -0.91, "hydrogen_bonds_accepted": 0, "angle_from_the_leaving_atom": 110}, {"atoms": "Si2–O4", "group": "OH", "length_ang": 1.653, "bond_order": 0.74, "charge": -0.92, "hydrogen_bonds_accepted": 0, "angle_from_the_leaving_atom": 104}], "highest_filled_eV": -10.98, "lowest_empty_eV": 0.73}, "etchant_with_its_waters": {"molecules": "H₂O₂ + 3 H₂O", "highest_filled_eV": -10.452}}, "mechanism": "associative: the centre takes a new group, and the bond breaks afterwards", "lowest_path_found": [{"point": "the reactants' complex", "molecules": "Si₂CH₈O₃ + H₂O₂ + 3 H₂O", "free_energy_at_25_C_kJ_per_mol": {"ωB97M-V": 20.6, "PBE0-D3(BJ)": 15.0, "r²SCAN-D4": 13.1, "LC-ωPBE-D3(BJ)": 22.2, "ωB97M-V in C-PCM": 19.6}, "energy_without_thermal_terms_by_ωB97M-V_kJ_per_mol": -43.6, "centre": "Si2", "centre's_charge": 1.83, "centre's_neighbours": [{"atoms": "Si2–O5", "group": "O(Si), which leaves", "length_ang": 1.64, "bond_order": 0.72, "charge": -1.01, "hydrogen_bonds_accepted": 0}, {"atoms": "Si2–C1", "group": "CH₃", "length_ang": 1.835, "bond_order": 0.83, "charge": -0.93, "angle_from_the_leaving_atom": 111}, {"atoms": "Si2–O3", "group": "OH", "length_ang": 1.655, "bond_order": 0.73, "charge": -0.9, "hydrogen_bonds_accepted": 1, "angle_from_the_leaving_atom": 109}, {"atoms": "Si2–O4", "group": "OH", "length_ang": 1.65, "bond_order": 0.74, "charge": -0.9, "hydrogen_bonds_accepted": 1, "angle_from_the_leaving_atom": 108}]}, {"point": "saddle 1", "what": "Between the two ends of its descents, Si2–O8 forms, H22 moves from O8 to O9 and H24 moves from O9 to O10.", "unstable_mode_per_cm": "667i", "that_mode_mostly_changes": ["O10–H24", "O9–H24"], "free_energy_at_25_C_kJ_per_mol": {"ωB97M-V": 96.6, "PBE0-D3(BJ)": 90.8, "r²SCAN-D4": 76.5, "LC-ωPBE-D3(BJ)": 97.0, "ωB97M-V in C-PCM": 101.1}, "energy_without_thermal_terms_by_ωB97M-V_kJ_per_mol": 32.6, "note": "By ωB97M-V, with the thermal terms, it lies under a neighbouring minimum, and so is no barrier from that side.", "centre": "Si2", "centre's_charge": 1.76, "centre's_neighbours": [{"atoms": "Si2–O5", "group": "O(Si), which leaves", "length_ang": 1.739, "bond_order": 0.57, "charge": -1.04, "hydrogen_bonds_accepted": 0}, {"atoms": "Si2–C1", "group": "CH₃", "length_ang": 1.869, "bond_order": 0.78, "charge": -0.92, "angle_from_the_leaving_atom": 96}, {"atoms": "Si2–O3", "group": "OH", "length_ang": 1.712, "bond_order": 0.65, "charge": -0.87, "hydrogen_bonds_accepted": 1, "angle_from_the_leaving_atom": 91}, {"atoms": "Si2–O4", "group": "OH", "length_ang": 1.699, "bond_order": 0.67, "charge": -0.87, "hydrogen_bonds_accepted": 1, "angle_from_the_leaving_atom": 91}, {"atoms": "Si2–O8", "group": "O(O)", "length_ang": 1.922, "bond_order": 0.41, "charge": -0.52, "hydrogen_bonds_accepted": 1, "angle_from_the_leaving_atom": 170}], "other_changing_bonds": [{"atoms": "O8–H22", "length_ang": 1.499, "bond_order": 0.2}, {"atoms": "O9–H22", "length_ang": 1.041, "bond_order": 0.63}, {"atoms": "O9–H24", "length_ang": 1.199, "bond_order": 0.43}, {"atoms": "O10–H24", "length_ang": 1.224, "bond_order": 0.41}]}, {"point": "intermediate 1", "what": "an adduct", "molecules": "Si₂CH₉O₅⁻ + H₃O⁺ + 2 H₂O", "free_energy_at_25_C_kJ_per_mol": {"ωB97M-V": 101.7, "PBE0-D3(BJ)": 96.4, "r²SCAN-D4": 84.6, "LC-ωPBE-D3(BJ)": 104.0, "ωB97M-V in C-PCM": 100.5}, "energy_without_thermal_terms_by_ωB97M-V_kJ_per_mol": 32.7, "centre": "Si2", "centre's_charge": 1.77, "centre's_neighbours": [{"atoms": "Si2–O5", "group": "O(Si), which leaves", "length_ang": 1.752, "bond_order": 0.56, "charge": -1.04, "hydrogen_bonds_accepted": 0}, {"atoms": "Si2–C1", "group": "CH₃", "length_ang": 1.876, "bond_order": 0.76, "charge": -0.92, "angle_from_the_leaving_atom": 96}, {"atoms": "Si2–O3", "group": "OH", "length_ang": 1.716, "bond_order": 0.63, "charge": -0.84, "hydrogen_bonds_accepted": 1, "angle_from_the_leaving_atom": 91}, {"atoms": "Si2–O4", "group": "OH", "length_ang": 1.693, "bond_order": 0.69, "charge": -0.9, "hydrogen_bonds_accepted": 0, "angle_from_the_leaving_atom": 92}, {"atoms": "Si2–O7", "group": "O(O)", "length_ang": 1.872, "bond_order": 0.45, "charge": -0.53, "hydrogen_bonds_accepted": 1, "angle_from_the_leaving_atom": 177}]}, {"point": "saddle 2", "what": "Between the two ends of its descents, H22 moves from O9 to O5.", "unstable_mode_per_cm": "559i", "that_mode_mostly_changes": ["O9–H22", "O5–H22"], "free_energy_at_25_C_kJ_per_mol": {"ωB97M-V": 97.8, "PBE0-D3(BJ)": 94.6, "r²SCAN-D4": 83.2, "LC-ωPBE-D3(BJ)": 99.5, "ωB97M-V in C-PCM": 99.0}, "energy_without_thermal_terms_by_ωB97M-V_kJ_per_mol": 37.8, "note": "By ωB97M-V, with the thermal terms, it lies under a neighbouring minimum, and so is no barrier from that side.", "centre": "Si2", "centre's_charge": 1.77, "centre's_neighbours": [{"atoms": "Si2–O5", "group": "OH(Si), which leaves", "length_ang": 1.908, "bond_order": 0.4, "charge": -0.9, "hydrogen_bonds_accepted": 0}, {"atoms": "Si2–C1", "group": "CH₃", "length_ang": 1.872, "bond_order": 0.78, "charge": -0.92, "angle_from_the_leaving_atom": 91}, {"atoms": "Si2–O3", "group": "OH", "length_ang": 1.684, "bond_order": 0.69, "charge": -0.87, "hydrogen_bonds_accepted": 1, "angle_from_the_leaving_atom": 86}, {"atoms": "Si2–O4", "group": "OH", "length_ang": 1.691, "bond_order": 0.68, "charge": -0.87, "hydrogen_bonds_accepted": 1, "angle_from_the_leaving_atom": 86}, {"atoms": "Si2–O8", "group": "O(O)", "length_ang": 1.801, "bond_order": 0.53, "charge": -0.58, "hydrogen_bonds_accepted": 0, "angle_from_the_leaving_atom": 180}], "other_changing_bonds": [{"atoms": "O5–H22", "length_ang": 1.183, "bond_order": 0.44}, {"atoms": "O9–H22", "length_ang": 1.24, "bond_order": 0.39}]}, {"point": "intermediate 2", "what": "an adduct", "molecules": "Si₂CH₁₀O₅ + 3 H₂O", "free_energy_at_25_C_kJ_per_mol": {"ωB97M-V": 82.7, "PBE0-D3(BJ)": 85.1, "r²SCAN-D4": 77.3, "LC-ωPBE-D3(BJ)": 85.8, "ωB97M-V in C-PCM": 81.6}, "energy_without_thermal_terms_by_ωB97M-V_kJ_per_mol": 24.0, "centre": "Si2", "centre's_charge": 1.78, "centre's_neighbours": [{"atoms": "Si2–O5", "group": "OH(Si), which leaves", "length_ang": 2.01, "bond_order": 0.31, "charge": -0.85, "hydrogen_bonds_accepted": 0}, {"atoms": "Si2–C1", "group": "CH₃", "length_ang": 1.863, "bond_order": 0.78, "charge": -0.92, "angle_from_the_leaving_atom": 88}, {"atoms": "Si2–O3", "group": "OH", "length_ang": 1.681, "bond_order": 0.69, "charge": -0.87, "hydrogen_bonds_accepted": 1, "angle_from_the_leaving_atom": 84}, {"atoms": "Si2–O4", "group": "OH", "length_ang": 1.669, "bond_order": 0.72, "charge": -0.89, "hydrogen_bonds_accepted": 0, "angle_from_the_leaving_atom": 82}, {"atoms": "Si2–O8", "group": "O(O)", "length_ang": 1.768, "bond_order": 0.57, "charge": -0.57, "hydrogen_bonds_accepted": 0, "angle_from_the_leaving_atom": 179}]}, {"point": "saddle 3", "what": "Between the two ends of its descents, Si2–O5 breaks.", "unstable_mode_per_cm": "107i", "that_mode_mostly_changes": ["Si2–O5"], "free_energy_at_25_C_kJ_per_mol": {"ωB97M-V": 83.1, "PBE0-D3(BJ)": 87.5, "r²SCAN-D4": 80.1, "LC-ωPBE-D3(BJ)": 89.0, "ωB97M-V in C-PCM": 81.3}, "energy_without_thermal_terms_by_ωB97M-V_kJ_per_mol": 26.6, "centre": "Si2", "centre's_charge": 1.8, "centre's_neighbours": [{"atoms": "Si2–O5", "group": "OH(Si), which leaves", "length_ang": 2.334, "bond_order": 0.17, "charge": -0.88, "hydrogen_bonds_accepted": 0}, {"atoms": "Si2–C1", "group": "CH₃", "length_ang": 1.85, "bond_order": 0.81, "charge": -0.92, "angle_from_the_leaving_atom": 83}, {"atoms": "Si2–O3", "group": "OH", "length_ang": 1.668, "bond_order": 0.71, "charge": -0.87, "hydrogen_bonds_accepted": 1, "angle_from_the_leaving_atom": 80}, {"atoms": "Si2–O4", "group": "OH", "length_ang": 1.654, "bond_order": 0.74, "charge": -0.89, "hydrogen_bonds_accepted": 0, "angle_from_the_leaving_atom": 78}, {"atoms": "Si2–O8", "group": "O(O)", "length_ang": 1.73, "bond_order": 0.62, "charge": -0.56, "hydrogen_bonds_accepted": 0, "angle_from_the_leaving_atom": 179}]}, {"point": "the products' complex", "molecules": "SiCH₆O₄ + SiH₄O + 3 H₂O", "free_energy_at_25_C_kJ_per_mol": {"ωB97M-V": 41.5, "PBE0-D3(BJ)": 37.5, "r²SCAN-D4": 32.5, "LC-ωPBE-D3(BJ)": 47.1, "ωB97M-V in C-PCM": 40.6}, "energy_without_thermal_terms_by_ωB97M-V_kJ_per_mol": -21.5, "centre": "Si2", "centre's_charge": 1.83, "centre's_neighbours": [{"atoms": "Si2–O5", "group": "OH(Si), which leaves", "length_ang": 4.068, "bond_order": 0, "charge": -0.9, "hydrogen_bonds_accepted": 1}, {"atoms": "Si2–C1", "group": "CH₃", "length_ang": 1.835, "bond_order": 0.83, "charge": -0.93}, {"atoms": "Si2–O3", "group": "OH", "length_ang": 1.636, "bond_order": 0.79, "charge": -0.93, "hydrogen_bonds_accepted": 0}, {"atoms": "Si2–O4", "group": "OH", "length_ang": 1.636, "bond_order": 0.78, "charge": -0.93, "hydrogen_bonds_accepted": 0}, {"atoms": "Si2–O8", "group": "O(O)", "length_ang": 1.704, "bond_order": 0.62, "charge": -0.55, "hydrogen_bonds_accepted": 1}]}], "barrier": {"at_25_C_kJ_per_mol": {"ωB97M-V": 101.7, "PBE0-D3(BJ)": 96.4, "r²SCAN-D4": 84.6, "LC-ωPBE-D3(BJ)": 104.0, "ωB97M-V in C-PCM": 101.1}, "range_over_the_methods_kJ_per_mol": 19.4, "that_range_as_percent_of_ωB97M-V's_barrier": 19, "by_ωB97M-V_it_runs": "from the separate reactants to intermediate 1", "its_parts_by_ωB97M-V_kJ_per_mol": {"energy_in_a_vacuum": -34.3, "the_continuum": 67.0, "zero_point_energy": 10.7, "thermal_enthalpy": -5.3, "minus_T_times_entropy": 63.6}, "the_same_rise_by_the_structures'_B3LYP-D4_kJ_per_mol": 103.5}, "rates": [{"celsius": 25, "barrier_by_ωB97M-V_kJ_per_mol": 101.7, "log10_of_the_rate_per_second_with_1_mol_per_L_of_etchant": {"ωB97M-V": -5.0, "PBE0-D3(BJ)": -4.1, "r²SCAN-D4": -2.0, "LC-ωPBE-D3(BJ)": -5.4, "ωB97M-V in C-PCM": -4.9}, "log10_of_the_dilute_rate_constant_from_the_separate_reactants_by_ωB97M-V_L_per_mol_s": -5.0}, {"celsius": 80, "barrier_by_ωB97M-V_kJ_per_mol": 113.6, "log10_of_the_rate_per_second_with_1_mol_per_L_of_etchant": {"ωB97M-V": -3.9, "PBE0-D3(BJ)": -3.2, "r²SCAN-D4": -1.4, "LC-ωPBE-D3(BJ)": -4.3, "ωB97M-V in C-PCM": -3.9}}], "another_path": {"mechanism": "associative: the centre takes a new group, and the bond breaks afterwards", "points": ["the reactants' complex", "saddle 1", "intermediate 1", {"point": "saddle 4", "what": "Between the two ends of its descents, Si2–O5 breaks, H21 moves from O11 to O5 and H27 moves from O10 to O11.", "unstable_mode_per_cm": "541i", "that_mode_mostly_changes": ["O11–H27", "O10–H27"], "free_energy_at_25_C_kJ_per_mol": {"ωB97M-V": 100.1, "PBE0-D3(BJ)": 95.1, "r²SCAN-D4": 82.7, "LC-ωPBE-D3(BJ)": 99.3, "ωB97M-V in C-PCM": 108.9}, "energy_without_thermal_terms_by_ωB97M-V_kJ_per_mol": 40.0, "note": "By ωB97M-V, with the thermal terms, it lies under a neighbouring minimum, and so is no barrier from that side.", "centre": "Si2", "centre's_charge": 1.76, "centre's_neighbours": [{"atoms": "Si2–O5", "group": "O(Si), which leaves", "length_ang": 1.814, "bond_order": 0.47, "charge": -1.0, "hydrogen_bonds_accepted": 1}, {"atoms": "Si2–C1", "group": "CH₃", "length_ang": 1.877, "bond_order": 0.76, "charge": -0.92, "angle_from_the_leaving_atom": 92}, {"atoms": "Si2–O3", "group": "OH", "length_ang": 1.685, "bond_order": 0.7, "charge": -0.9, "hydrogen_bonds_accepted": 0, "angle_from_the_leaving_atom": 89}, {"atoms": "Si2–O4", "group": "OH", "length_ang": 1.709, "bond_order": 0.65, "charge": -0.87, "hydrogen_bonds_accepted": 1, "angle_from_the_leaving_atom": 90}, {"atoms": "Si2–O8", "group": "O(O)", "length_ang": 1.82, "bond_order": 0.51, "charge": -0.58, "hydrogen_bonds_accepted": 0, "angle_from_the_leaving_atom": 177}], "other_changing_bonds": [{"atoms": "O5–H21", "length_ang": 1.558, "bond_order": 0.17}, {"atoms": "O10–H27", "length_ang": 1.201, "bond_order": 0.43}, {"atoms": "O11–H21", "length_ang": 1.023, "bond_order": 0.67}, {"atoms": "O11–H27", "length_ang": 1.215, "bond_order": 0.41}]}, "the products' complex"], "barrier_at_25_C_kJ_per_mol": {"ωB97M-V": 101.7, "PBE0-D3(BJ)": 96.4, "r²SCAN-D4": 84.6, "LC-ωPBE-D3(BJ)": 104.0, "ωB97M-V in C-PCM": 108.9}}, "net_reaction": {"about": "That bond's reaction with the neutral reagent, between separate molecules in the continuum with no explicit water, each at 1 mol/L but for water, which is pure. Against eight measured equilibria, ωB97M-V's net reactions are 28 kJ/mol (109%) too favourable for the four in which HF replaces a borate's OH, and 6 (47%) off on average for the rest.", "smiles": "C[Si](O)(O)O[SiH3] + OO >> C[Si](O)(O)OO + O[SiH3]", "free_energy_at_25_C_kJ_per_mol": {"ωB97M-V": 25.6, "PBE0-D3(BJ)": 27.2, "r²SCAN-D4": 23.1, "LC-ωPBE-D3(BJ)": 29.5, "CCSD(T)": 27.0, "ωB97M-V in C-PCM": 26.1}, "energy_without_thermal_terms_by_ωB97M-V_kJ_per_mol": 29.4}, "other_saddles_or_held_points": {"about": "These are the structures' own B3LYP-D4 energies, with no thermal terms, above the reactants' complex. None is on the paths above.", "list": [{"between": ["the reactants' complex", "an adduct"], "is_a_saddle": true, "energy_kJ_per_mol": 99.5, "changing_bonds_ang": ["Si–O 1.89", "O–H 1.54", "O–H 1.52", "O–H 1.03", "O–H 1.18", "O–H 1.03", "O–H 1.24"]}, {"between": ["the products' complex", "an adduct"], "is_a_saddle": true, "energy_kJ_per_mol": 101.3, "changing_bonds_ang": ["O–H 1.56", "O–H 1.55", "O–H 1.02", "O–H 1.23", "O–H 1.19", "O–H 1.02"]}]}, "starts_in_the_search": 9773, "series": ["Si–OSiH₃, with OH or CH₃ on the centre, in which what changes is the number of CH₃ groups on the centre", "Si(OH)₂R–OSiH₃, in which what changes is the group R on the centre", "Si(CH₃)(OH)₂–OSiH₃ with each etchant"], "structures_ang": {"the separate cluster": ["C -0.397 -0.706 -1.971", "Si 0.187 -0.639 -0.228", "O 1.637 -1.423 -0.179", "O -0.876 -1.294 0.856", "O 0.368 0.902 0.288", "Si 0.000 2.008 1.450", "H -0.552 -1.749 -2.290", "H -1.351 -0.166 -2.078", "H 0.341 -0.245 -2.646", "H 2.095 -1.509 0.671", "H -1.137 -2.221 0.750", "H 0.542 1.575 2.761", "H 0.614 3.298 1.059", "H -1.471 2.168 1.558"], "the reactants' complex": ["C -2.323 0.122 1.733", "Si -1.062 0.534 0.465", "O 0.435 0.510 1.173", "O -1.128 -0.570 -0.759", "O -1.313 2.025 -0.170", "Si -0.686 3.337 -0.938", "O 1.892 -2.388 0.959", "O 1.375 -1.877 2.204", "O 2.508 -0.103 -0.464", "O -0.361 -3.159 -0.224", "O 0.769 -0.129 -2.600", "H -2.162 -0.897 2.119", "H -2.268 0.826 2.578", "H -3.336 0.174 1.304", "H 1.227 0.524 0.581", "H -0.500 -0.418 -1.520", "H 0.568 3.767 -0.272", "H -1.686 4.428 -0.879", "H -0.395 3.003 -2.354", "H 1.069 -2.753 0.513", "H 1.002 -0.998 1.942", "H 3.433 0.184 -0.410", "H 2.461 -0.982 -0.017", "H -0.743 -2.267 -0.408", "H -0.983 -3.582 0.388", "H 0.700 0.755 -2.995", "H 1.509 -0.066 -1.952"], "saddle 1": ["C -1.382 0.562 2.358", "Si -0.554 0.164 0.731", "O -0.730 -1.408 0.074", "O 0.569 1.243 0.051", "O -1.824 0.779 -0.285", "Si -2.183 2.203 -0.986", "O 0.688 -1.770 2.336", "O 1.005 -0.579 1.575", "O 2.863 -1.429 0.077", "O 1.284 -1.869 -1.694", "O 1.207 0.637 -2.575", "H -1.553 1.651 2.407", "H -2.375 0.086 2.399", "H -0.810 0.259 3.245", "H -1.567 -1.511 -0.405", "H 1.448 1.258 0.458", "H -1.382 2.442 -2.217", "H -3.618 2.194 -1.374", "H -1.960 3.354 -0.068", "H 0.171 -2.287 1.686", "H 0.944 0.970 -1.684", "H 2.162 -1.057 0.751", "H 3.236 -2.239 0.462", "H 2.155 -1.711 -0.849", "H 0.467 -1.843 -1.124", "H 1.257 -0.993 -2.184", "H 0.480 0.891 -3.165"], "intermediate 1": ["C -0.004 0.580 -2.093", "Si 0.534 0.913 -0.327", "O 0.972 -0.428 0.650", "O 0.356 2.394 0.475", "O 2.212 1.249 -0.697", "Si 3.301 1.181 -1.900", "O -1.252 0.625 0.157", "O -1.603 1.032 1.513", "O -2.562 -1.675 -0.340", "O -0.478 -1.037 2.608", "O -1.882 -3.017 1.869", "H -1.036 0.217 -2.196", "H 0.088 1.511 -2.678", "H 0.668 -0.162 -2.556", "H 1.932 -0.548 0.713", "H 1.184 2.886 0.560", "H 3.466 -0.203 -2.425", "H 4.620 1.638 -1.388", "H 2.924 2.054 -3.045", "H -3.496 -1.447 -0.460", "H -1.057 1.847 1.604", "H -2.100 -0.810 -0.163", "H -2.646 -3.185 2.443", "H 0.210 -0.913 1.839", "H -1.056 -0.231 2.426", "H -1.051 -1.871 2.372", "H -2.249 -2.600 1.039"], "saddle 2": ["C -0.780 0.236 2.594", "Si 0.290 -0.090 1.093", "O 0.175 -1.522 0.213", "O 1.295 1.107 0.447", "O -1.060 0.585 -0.075", "Si -2.263 1.714 0.181", "O 2.716 -1.245 1.433", "O 1.570 -0.733 2.185", "O -0.655 0.250 -2.440", "O 1.815 1.200 -2.247", "O -0.749 -2.395 -2.196", "H -1.013 1.309 2.696", "H -1.734 -0.307 2.507", "H -0.291 -0.081 3.525", "H 0.872 -2.149 0.462", "H 2.159 1.148 0.885", "H -2.776 2.089 -1.157", "H -3.356 1.134 0.993", "H -1.718 2.910 0.864", "H 2.956 -2.026 1.961", "H -0.048 -2.926 -2.603", "H -0.859 0.403 -1.227", "H 0.294 0.549 -2.546", "H 2.533 0.577 -2.437", "H 1.711 1.184 -1.263", "H -0.663 -0.741 -2.559", "H -0.420 -2.180 -1.288"], "intermediate 2": ["C -0.365 1.601 2.125", "Si -1.002 0.120 1.193", "O -1.458 0.292 -0.416", "O -0.706 -1.439 1.709", "O 0.846 -0.100 0.432", "Si 1.792 -1.489 0.448", "O -3.523 -0.755 1.398", "O -2.622 0.286 1.880", "O -0.493 -0.964 -2.638", "O 1.594 0.624 -3.368", "O 1.764 1.832 -0.970", "H 0.424 1.289 2.827", "H 0.083 2.327 1.428", "H -1.157 2.110 2.694", "H -2.400 0.477 -0.543", "H -1.449 -1.882 2.145", "H 1.108 -2.608 -0.231", "H 3.013 -1.126 -0.311", "H 2.160 -1.847 1.833", "H -3.854 -1.131 2.232", "H 1.194 0.699 -0.111", "H -0.272 -1.878 -2.404", "H -0.828 -0.555 -1.801", "H 0.875 -0.023 -3.144", "H 2.381 0.084 -3.537", "H 1.163 2.593 -0.972", "H 1.733 1.462 -1.895"], "saddle 3": ["C -0.405 1.640 2.203", "Si -1.093 0.139 1.369", "O -1.541 0.261 -0.232", "O -0.520 -1.357 1.783", "O 1.011 0.109 0.360", "Si 1.999 -1.222 0.263", "O -3.461 -0.959 1.701", "O -2.643 0.162 2.140", "O -0.717 -1.172 -2.426", "O 1.188 0.432 -3.545", "O 1.368 2.050 -1.374", "H 0.461 1.366 2.825", "H -0.068 2.376 1.459", "H -1.162 2.113 2.846", "H -2.489 0.411 -0.376", "H -1.171 -1.964 2.168", "H 1.311 -2.374 -0.365", "H 3.166 -0.851 -0.579", "H 2.472 -1.596 1.614", "H -3.660 -1.399 2.546", "H 1.170 0.872 -0.273", "H -0.384 -2.033 -2.130", "H -0.978 -0.700 -1.599", "H 0.533 -0.211 -3.168", "H 2.001 -0.080 -3.671", "H 2.245 2.458 -1.321", "H 1.369 1.528 -2.219"], "the products' complex": ["C -3.093 0.206 2.277", "Si -1.732 0.553 1.096", "O -0.448 1.167 1.904", "O -2.244 1.496 -0.139", "O 1.932 -1.105 0.481", "Si 2.957 -1.994 -0.472", "O -0.582 -1.787 1.147", "O -1.239 -0.846 0.258", "O -0.418 -0.844 -2.409", "O -0.181 1.803 -1.917", "O 1.593 1.519 0.115", "H -3.972 -0.193 1.749", "H -2.773 -0.531 3.030", "H -3.392 1.127 2.804", "H 0.357 1.382 1.373", "H -1.579 1.724 -0.835", "H 2.935 -3.372 0.067", "H 2.494 -2.003 -1.885", "H 4.333 -1.442 -0.423", "H 0.377 -1.598 0.947", "H 1.861 -0.123 0.320", "H -0.662 -0.977 -1.465", "H 0.421 -1.316 -2.525", "H -0.161 2.400 -2.680", "H -0.209 0.878 -2.277", "H 2.340 2.135 0.161", "H 1.083 1.742 -0.704"], "saddle 4": ["C -0.356 1.257 1.437", "Si -0.638 -0.524 0.917", "O -0.596 -1.790 2.028", "O -0.978 -0.936 -0.707", "O 1.129 -0.784 0.601", "Si 2.216 -1.743 1.373", "O -3.226 -1.411 0.738", "O -2.425 -0.254 1.130", "O -1.812 1.159 -2.176", "O 0.490 2.334 -2.101", "O 2.096 0.751 -1.235", "H -1.266 1.778 1.768", "H 0.383 1.285 2.254", "H 0.077 1.821 0.596", "H -1.454 -1.981 2.433", "H -0.219 -1.310 -1.179", "H 1.933 -3.190 1.197", "H 3.546 -1.463 0.767", "H 2.303 -1.447 2.826", "H -2.894 -1.589 -0.164", "H 1.705 0.141 -0.512", "H -1.595 0.329 -1.673", "H -2.067 0.869 -3.065", "H 0.419 3.080 -1.481", "H -0.435 1.906 -2.155", "H 2.391 0.175 -1.960", "H 1.272 1.537 -1.659"]}, "run_times": ["search by a learned potential (OrbMol-v2) plus a model of solvation (27 atoms): 820 s on 32 vCPUs (AMD EPYC).", "convergence of saddles, with the descents to their ends, by B3LYP-D4 in C-PCM water, in PySCF, 7 runs (27 atoms): 443 to 1,143 s each on 8 vCPUs (AMD EPYC, Intel Xeon).", "relaxation of the lowest candidates by B3LYP-D4 in C-PCM water, in PySCF, 5 runs (27 atoms): 36 to 513 s each on 8 vCPUs (AMD EPYC, Intel Xeon).", "vibrations by B3LYP-D4 in C-PCM water, in PySCF, 8 runs (27 atoms): 710 to 1,346 s each on 16 vCPUs (AMD EPYC, Intel Xeon).", "def2-TZVPD single points in PySCF, in four functionals in SMD water, and in ωB97M-V also in C-PCM and a vacuum, 16 runs (4 to 27 atoms): 22 to 1,206 s each on 4 vCPUs (AMD EPYC, Intel Xeon).", "search by a learned potential (OrbMol-v2) plus a model of solvation, 3 runs (12 to 14 atoms): 21 to 121 s each on 16 vCPUs (AMD EPYC, Intel Xeon).", "relaxation of the lowest candidates by B3LYP-D4 in C-PCM water, in PySCF, 5 runs (4 to 14 atoms): 17 to 193 s each on 4 vCPUs (AMD EPYC).", "vibrations by B3LYP-D4 in C-PCM water, in PySCF, 5 runs (4 to 14 atoms): 13 to 393 s each on 4 vCPUs (AMD EPYC, Intel Xeon).", "search by a learned potential (OrbMol-v2) plus a model of solvation, 2 runs (4 to 6 atoms): 18 to 60 s each on 4 vCPUs (AMD EPYC)."]}